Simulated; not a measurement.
{"formula": "Zr2TiTe4", "space_group": "C2/m", "property": "band gap", "method": {"name": "HSE06, without phonons or spin–orbit coupling", "program": "dft", "known_error": "In our tests HSE06 left no gap in two magnets that are measured to have one of about 1 eV or more."}, "notes": ["The calculation keeps the crystal's symmetry, so it could miss a gap that needs orbitals or charges to order, or atoms to pair.", "The remaining notes are on the crystal's structure and ground state.", "r²SCAN+rVV10 can give a metal moments that are too large, or that the real one lacks, and can choose the wrong order."], "structure": {"cell": {"a": 15.135, "b": 3.891, "c": 7.023, "beta": 116.8}, "sites": [["Zr", "4i", 0.2517, 0, 0.2852], ["Ti", "2a", 0, 0, 0], ["Te", "4i", 0.1067, 0, 0.4434], ["Te", "4i", 0.3734, 0, 0.0432]], "relaxed_in": "r²SCAN+rVV10", "starting_structure": "a calculated one from the Alexandria database"}, "values": {"band_gap_eV": 0.0}, "ground_state": {"method": "r²SCAN+rVV10", "program": "dft", "energy_above_hull_meV_per_atom": 0, "band_gap_eV": 0.0, "band_gap_with_spin_orbit_eV": 0.0, "magnetic_order": "antiferromagnetic"}, "run_times": {"this_property": ["HSE06 single point with band energies, unfinished (14 atoms, 48 k-points, bands at 9 k-points, spin-polarised): 5.0 h on 16 vCPUs (AMD EPYC).", "PBEsol+U single point, 2 runs (14 atoms, 12 k-points, spin-polarised): 12 s each on 4 vCPUs (AMD EPYC).", "PBEsol+U search for the lowest filling of the orbitals (14 atoms, 12 k-points, spin-polarised, light settings): 2.0 min on 4 vCPUs (AMD EPYC).", "HSE06 single point with band energies (14 atoms, 48 k-points, bands at 9 k-points, spin-polarised): 61 s on 32 vCPUs (AMD EPYC).", "Together these used 81 vCPU-hours."]}}